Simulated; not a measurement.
{"formula": "HgPtCl6", "space_group": "C2/c", "property": "orbital make-up of the electronic states", "method": {"name": "r²SCAN+rVV10, with Löwdin's projections of the states", "program": "our DFT code", "known_error": "In our tests on 61 crystals, our DFT code and VASP agreed within 0.05 eV on a centre and 1 point on a share nine times in ten, but another choice of orbitals often changes a share by 10 to 60% of itself, and typically moves a centre by 0.1 eV, or by 0.3 for an early metal's d and 0.7 for a metal's p."}, "notes": ["Our DFT code projects the states on free atoms' orbitals, made orthogonal by Löwdin's method, and our own script averages over energy, so counts and shares are approximate.", "A shell's centre is the mean energy of the middle 80% of its filled states, over all its element's atoms, and its marks are the means around their 10% and 90% points. Its count includes its share of the bonds, so a formally empty shell has one too.", "Energies are from the valence-band top, and states are counted down to −12 eV, or −17 for Hg 5d and Cl 3p. A shell may have gaps between its marks, so its centre is a mean and needn't be a level. Weight in a distant band can pull a mark far out, and the centre too.", "The shares of the highest filled and the lowest empty state are means over any states that are degenerate with them. Those within 0.3 eV can differ, since a flatter band nearby can outweigh that state.", "The rest of the states lies in shells that aren't named, such as most elements' outer s, or in no orbital, as between the atoms. Most metals' empty p shells aren't projected on, so their neighbours' counts and shares take in part of that weight.", "These states are calculated without spin–orbit coupling, which would split Hg 5d and Pt 5d.", "The remaining notes are on the crystal's structure and ground state.", "In our tests on compounds of Rh, Ir, Pd, Pt or Au with oxygen or a halogen, the gap in r²SCAN+rVV10 was typically 30 to 50% narrower than HSE06's, which may itself be too wide."], "caution": "The crystal's structure or ground state is in some doubt; see the notes after the results.", "structure": {"cell": {"a": 10.675, "b": 7.332, "c": 9.803, "beta": 92.86}, "sites": [["Hg", "4e", 0, 0.0082, 0.25], ["Pt", "4c", 0.25, 0.25, 0], ["Cl", "8f", 0.0702, 0.3134, 0.1151], ["Cl", "8f", 0.143, 0.293, 0.7921], ["Cl", "8f", 0.1825, 0.0505, 0.4895]], "relaxed_in": "r²SCAN+rVV10", "starting_structure": "a calculated one from the Alexandria database"}, "values": {"filled_shells": {"Hg 5d": {"electrons_per_atom": 10.0, "centre_eV": -5.33, "lower_mark_eV": -5.8, "upper_mark_eV": -3.9}, "Pt 5d": {"electrons_per_atom": 8.0, "centre_eV": -3.58, "lower_mark_eV": -5.4, "upper_mark_eV": -0.4}, "Cl 3p": {"electrons_per_atom": 5.4, "centre_eV": -2.07, "lower_mark_eV": -5.1, "upper_mark_eV": -0.4}}, "shares_within_0.3_eV_of_the_valence_band_top_percent": {"Cl 3p": 77, "Pt 5d": 21, "Hg 5d": 1, "the rest": 1}, "shares_within_0.3_eV_of_the_conduction_band_bottom_percent": {"Cl 3p": 52, "Pt 5d": 37, "the rest": 11}, "shares_of_the_highest_filled_state_percent": {"Cl 3p": 75, "Pt 5d": 24, "Hg 5d": 1, "the rest": 1}, "shares_of_the_lowest_empty_state_percent": {"Cl 3p": 49, "Pt 5d": 39, "the rest": 11}}, "ground_state": {"method": "r²SCAN+rVV10", "program": "our DFT code", "energy_above_hull_meV_per_atom": 50, "magnetic_order": "none"}, "notes_on_the_results": {"notes": ["The remaining notes are on the crystal's structure and ground state.", "The crystal lies 50 meV per atom above another structure of this formula, one from our own calculations in space group P4_2/m."]}, "run_times": {"this_property": ["Our DFT code, r²SCAN+rVV10 single point with density of states (16 atoms, 48 k-points, 486-point k-mesh for the density of states): 32 s on 16 vCPUs (Intel Xeon)."]}}